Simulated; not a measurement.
{"material": "amorphous SiO₂/largely crystalline HfO₂ with an oxide layer of 50% Nb and 50% Tm, at 10.9×10¹⁴ cations/cm²", "family": "thinner and thicker dipole layers between amorphous silica and largely crystalline hafnia", "design": {"dopant": "Nb", "codopant": "Tm", "share": 50, "cations": 12}, "added_cations_1e14_per_cm2": {"Nb": 5.44, "Tm": 5.44}, "method": "Learned potentials made this structure. NEP89 quenched the two films, and PET-MAD relaxed them, and then, with every mass set to 25 u, melted the middle of the stack at 5000 K, held it at 3200 K for 4.5 ps, cooled it to 1400 K in 9 ps and then to 100 K, and relaxed it. r²SCAN in our DFT code at 500 eV (PAW, Γ point, dipole correction) then relaxed it for up to 12 steps, towards 0.12 eV/Å. Atoms tagged 0 stayed where the potentials put them, and those tagged 2 moved as one body. The undoped stacks' and crystalline oxides' values were calculated beforehand in our DFT code, with the same PAW files. A threshold shift is the vacuum step of a blank, which is the same stack with a layer of HfO₂, less this stack's. The learned potential is poor for open 4f shells, so it melted Lu in place of Tm, and only the DFT relaxation tells the two apart. There Tm is trivalent, with its 4f electrons held in the core, so their levels are left out of the gap. The blank's layer has as many cations as this one. What HSE06 adds to the blank is taken from a blank with eight. No cell was tested for whether bonds still join the silica to the hafnia.", "check_against_measurements": "At this dose the method failed its check. With La, Al and Y, mean shifts from the blank were 0.37 V off, where predicting no shift gives 0.29, though the three came out in the measured order. From the stack with no layer, which wasn't the check's zero, they were 0.20 V off. The measured values were interpolated or scaled from other doses, and the other elements and quantities are unchecked at this one. No measured shift was compared for Nb. No measured shift was compared for Tm.", "limits": "There is no silicon channel, gate metal or fixed charge, and the layer was put at the interface by hand. The potentials have no explicit long-range electrostatics. PET-MAD's energies favour large dipoles more than r²SCAN's do, so it probably exaggerates differences between layers. The slab's free faces can set its gap. The melt's height is fixed by an assumed volume for each oxide, which the added thickness mostly repeats.", "note": "This is one small glass. Its step scatters from glass to glass by 0.6 to 1.2 V, depending on the layer, so only the mean of many is a prediction. A state's shares are as our DFT code divides it among the atoms, and another division would give other shares.", "caution": "Some of these results are doubtful; see the notes after them.", "zero_of_the_shifts": "The blank only adds HfO₂ to HfO₂, which should shift nothing, yet its vacuum step lies 0.41 ± 0.05 V from that of the stack with no layer, for an unknown cause. So the zero of these shifts is unsure by about that much, and those from the blank were mostly more negative than the measured ones. This layer's mean shift is negative from the blank and positive from the stack with no layer, so the calculation doesn't show which way it moves a threshold.", "threshold_shift_of_all_cells_V": {"mean": -0.107, "standard_error": 0.078, "cells": 128, "mean_from_the_stack_with_no_layer": 0.303}, "r2SCAN": {"vacuum_step_hafnia_less_silica_eV": -2.504, "slab_gap_eV": 3.223, "highest_filled_state_shares": {"Si": 0.01, "O": 0.96, "Hf": 0.01, "Nb": 0.02, "Tm": 0.01}, "lowest_empty_state_shares": {"Si": 0.0, "O": 0.33, "Hf": 0.06, "Nb": 0.6, "Tm": 0.01}, "threshold_shift_V": -0.079, "largest_force_left_eV_per_angstrom": 0.08, "dopants": {"Nb": {"effective_coordination_number": 4.94, "oxygen_bond_angstrom": 1.943, "share_of_its_oxygens_on_Si": 0.14, "share_of_its_oxygens_on_Hf": 0.52}, "Tm": {"effective_coordination_number": 5.47, "oxygen_bond_angstrom": 2.206, "share_of_its_oxygens_on_Si": 0.37, "share_of_its_oxygens_on_Hf": 0.33}}, "Si_O_Si_bridges": 43, "oxygens_on_one_Si": 10, "O_O_bonds": 0}, "structure_from_the_learned_potentials": {"cell_angstrom": [10.5, 10.5, 31.0], "elements": "Si O O O O O Si O O O O O Si Si O Si O O O Si O O O Si O Si Si Si O O Si Si O Si Si Si O O O Si Si O Si O O Si O O O O O Si O Si O O O O Si O Si O Si O O O O O O O O O O O O O O O Hf Hf O O O O O Hf Hf Hf Hf O O O O O O O Hf O Hf Hf O Hf O Hf Hf O O O O O Hf O O O O O O Hf O O O Hf O O Hf Hf O Hf O O Hf O Hf Hf O Hf O O O O O O Hf Hf Nb O O O O Nb O O Tm O Tm O O O Nb O Tm O O Nb O Nb O O Tm Tm O O O O Nb Tm O O O O", "tags": "110111110011111110000100100001110110001000001000001010101010001011100111111222121221212111212211212222212221112112122112121111122212212211122211111111111111111111111111111111111111", "positions_angstrom": [[0.272, 0.794, 11.845], [0.838, 4.581, 12.76], [5.498, 1.942, 8.011], [3.041, 5.267, 18.25], [10.188, 9.823, 12.034], [5.199, 8.868, 12.272], [2.369, 6.608, 9.683], [10.402, 2.406, 15.795], [8.62, 5.064, 6.911], [3.021, 6.167, 8.217], [6.175, 0.305, 14.319], [8.801, 4.23, 13.909], [6.42, 8.993, 11.214], [7.337, 3.495, 14.009], [5.187, 6.878, 13.809], [9.827, 5.227, 13.048], [3.594, 5.424, 12.628], [2.45, 4.68, 6.008], [6.457, 4.384, 8.24], [3.416, 8.642, 6.472], [3.221, 0.674, 7.651], [7.999, 5.991, 9.525], [1.993, 8.897, 7.268], [6.089, 3.212, 7.189], [8.911, 5.472, 11.731], [8.752, 9.887, 7.533], [2.376, 6.126, 6.703], [6.188, 8.374, 8.023], [5.011, 3.895, 6.185], [3.784, 1.491, 10.083], [2.263, 4.599, 11.956], [6.186, 0.933, 12.823], [9.232, 0.253, 6.234], [7.657, 6.243, 11.083], [10.086, 1.188, 14.778], [0.744, 7.982, 7.795], [3.233, 3.182, 8.004], [9.786, 8.64, 7.706], [1.019, 7.466, 9.307], [7.53, 5.58, 8.027], [8.826, 3.444, 6.812], [0.48, 1.343, 7.851], [0.002, 1.269, 6.292], [3.533, 9.895, 5.442], [3.242, 7.488, 10.675], [3.462, 3.5, 6.404], [7.404, 2.807, 6.341], [4.726, 8.61, 7.405], [8.807, 0.345, 8.853], [3.287, 2.171, 5.498], [5.993, 4.395, 13.834], [3.953, 1.818, 8.553], [1.951, 0.717, 11.873], [2.821, 0.724, 6.045], [1.988, 5.231, 10.5], [9.991, 2.781, 5.885], [4.609, 1.269, 12.478], [9.069, 2.975, 8.354], [5.282, 5.531, 12.949], [6.768, 6.92, 7.605], [9.789, 1.638, 8.912], [0.836, 6.633, 6.865], [3.285, 1.61, 11.615], [7.237, 9.408, 7.359], [6.904, 0.017, 11.642], [10.345, 1.642, 10.468], [10.28, 1.629, 13.213], [3.229, 7.18, 5.791], [1.272, 0.677, 5.531], [6.185, 5.65, 11.577], [7.119, 2.283, 12.953], [6.113, 8.727, 9.629], [1.155, 5.444, 21.571], [9.123, 5.291, 21.804], [9.125, 1.986, 21.826], [10.222, 5.39, 25.509], [2.164, 5.395, 25.548], [7.732, 3.647, 23.74], [2.772, 8.85, 20.052], [1.016, 0.14, 25.129], [9.227, 7.133, 19.967], [10.259, 3.639, 23.552], [2.166, 8.889, 25.548], [3.898, 8.968, 21.769], [4.966, 5.401, 25.49], [0.094, 0.054, 21.437], [3.597, 8.894, 24.014], [10.491, 3.638, 21.391], [2.728, 5.35, 20.244], [6.766, 0.131, 19.839], [4.968, 1.901, 25.492], [5.547, 5.15, 17.589], [10.258, 7.141, 23.552], [5.007, 7.146, 23.531], [1.157, 1.848, 21.712], [6.449, 1.875, 21.654], [8.85, 5.397, 24.036], [3.682, 8.959, 18.196], [8.849, 1.897, 24.036], [1.017, 7.142, 25.131], [7.735, 7.149, 23.741], [6.257, 0.149, 25.124], [4.966, 8.899, 25.488], [7.888, 5.471, 20.025], [1.018, 3.641, 25.131], [2.478, 0.141, 23.73], [5.006, 3.644, 23.535], [9.17, 8.891, 21.892], [5.487, 2.074, 17.467], [3.944, 5.345, 21.895], [6.259, 3.648, 25.123], [1.486, 7.002, 19.371], [6.469, 5.432, 21.614], [7.406, 5.399, 25.553], [3.853, 1.902, 21.848], [2.481, 3.644, 23.733], [10.222, 8.898, 25.508], [4.254, 0.356, 17.718], [2.519, 6.524, 16.182], [2.168, 1.891, 25.548], [1.651, 0.197, 19.968], [6.259, 7.149, 25.12], [3.996, 8.695, 15.548], [6.847, 3.626, 19.881], [5.38, 7.16, 21.429], [7.965, 8.912, 20.136], [6.301, 7.406, 16.558], [3.598, 1.894, 24.016], [7.409, 1.9, 25.558], [7.731, 0.151, 23.742], [5.456, 3.674, 21.456], [7.406, 8.9, 25.554], [3.597, 5.396, 24.016], [5.403, 0.132, 21.425], [2.478, 7.144, 23.729], [8.849, 8.9, 24.034], [6.471, 8.905, 21.67], [3.974, 7.085, 19.978], [1.626, 3.534, 20.057], [5.005, 0.147, 23.535], [10.226, 1.891, 25.504], [10.257, 0.138, 23.549], [0.001, 7.101, 21.439], [7.936, 1.845, 20.115], [8.191, 7.411, 16.875], [10.099, 6.616, 13.729], [8.594, 0.674, 15.259], [7.324, 3.023, 15.59], [0.681, 4.425, 17.386], [1.211, 6.332, 17.409], [8.255, 8.294, 15.151], [7.588, 7.837, 11.535], [9.126, 3.779, 17.323], [10.032, 6.684, 16.619], [4.367, 7.014, 17.362], [2.932, 2.013, 18.356], [0.48, 10.348, 15.013], [8.141, 5.571, 17.926], [2.181, 9.264, 15.653], [6.044, 10.237, 16.822], [1.826, 2.645, 16.646], [4.105, 0.335, 19.844], [6.711, 7.197, 19.825], [4.479, 3.756, 17.8], [1.187, 8.741, 21.414], [2.612, 1.873, 20.345], [8.315, 8.756, 18.063], [4.147, 3.632, 19.902], [3.454, 7.798, 12.694], [6.046, 8.68, 14.778], [1.267, 8.541, 17.023], [1.805, 8.477, 13.929], [3.566, 3.638, 16.203], [9.283, 0.145, 19.982], [7.15, 1.203, 16.391], [10.047, 8.648, 13.764], [2.846, 3.121, 11.91], [2.801, 0.558, 16.28], [8.145, 1.802, 17.87], [9.359, 3.596, 19.649]]}, "structure_after_r2SCAN": {"cell_angstrom": [10.5, 10.5, 31.0], "elements": "Si O O O O O Si O O O O O Si Si O Si O O O Si O O O Si O Si Si Si O O Si Si O Si Si Si O O O Si Si O Si O O Si O O O O O Si O Si O O O O Si O Si O Si O O O O O O O O O O O O O O O Hf Hf O O O O O Hf Hf Hf Hf O O O O O O O Hf O Hf Hf O Hf O Hf Hf O O O O O Hf O O O O O O Hf O O O Hf O O Hf Hf O Hf O O Hf O Hf Hf O Hf O O O O O O Hf Hf Nb O O O O Nb O O Tm O Tm O O O Nb O Tm O O Nb O Nb O O Tm Tm O O O O Nb Tm O O O O", "tags": "110111110011111110000100100001110110001000001000001010101010001011100111111222121221212111212211212222212221112112122112121111122212212211122211111111111111111111111111111111111111", "positions_angstrom": [[0.428, 0.745, 11.675], [0.946, 4.33, 12.651], [5.498, 1.942, 8.011], [3.28, 5.083, 17.612], [10.338, 9.776, 11.712], [5.425, 8.76, 12.268], [2.396, 6.628, 9.675], [10.568, 2.149, 15.577], [8.62, 5.064, 6.911], [3.021, 6.167, 8.217], [6.351, 0.366, 14.149], [9.005, 4.162, 13.898], [6.593, 8.899, 11.163], [7.532, 3.406, 13.785], [5.315, 6.701, 13.768], [9.965, 5.053, 12.846], [3.691, 5.327, 12.546], [2.45, 4.68, 6.008], [6.457, 4.384, 8.24], [3.416, 8.642, 6.472], [3.221, 0.674, 7.651], [8.109, 5.988, 9.472], [1.993, 8.897, 7.268], [6.089, 3.212, 7.189], [8.864, 5.166, 11.65], [8.752, 9.887, 7.533], [2.376, 6.126, 6.703], [6.188, 8.374, 8.023], [5.011, 3.895, 6.185], [3.899, 1.362, 10.044], [2.368, 4.514, 11.853], [6.368, 0.937, 12.631], [9.232, 0.253, 6.234], [7.74, 6.142, 11.02], [10.245, 0.956, 14.55], [0.744, 7.982, 7.795], [3.233, 3.182, 8.004], [9.786, 8.64, 7.706], [1.037, 7.474, 9.312], [7.53, 5.58, 8.027], [8.826, 3.444, 6.812], [0.48, 1.343, 7.851], [0.002, 1.269, 6.292], [3.533, 9.895, 5.442], [3.305, 7.474, 10.661], [3.462, 3.5, 6.404], [7.404, 2.807, 6.341], [4.726, 8.61, 7.405], [8.807, 0.345, 8.853], [3.287, 2.171, 5.498], [6.176, 4.275, 13.634], [3.953, 1.818, 8.553], [2.095, 0.666, 11.818], [2.821, 0.724, 6.045], [2.012, 5.234, 10.469], [9.991, 2.781, 5.885], [4.78, 1.245, 12.382], [9.069, 2.975, 8.354], [5.377, 5.415, 12.832], [6.768, 6.92, 7.605], [9.789, 1.638, 8.912], [0.836, 6.633, 6.865], [3.424, 1.543, 11.555], [7.237, 9.408, 7.359], [7.069, -0.065, 11.53], [10.455, 1.687, 10.406], [10.432, 1.526, 13.048], [3.229, 7.18, 5.791], [1.272, 0.677, 5.531], [6.223, 5.639, 11.442], [7.353, 2.251, 12.661], [6.167, 8.649, 9.63], [1.51, 5.263, 21.01], [9.48, 5.161, 21.211], [9.493, 1.823, 21.232], [10.599, 5.232, 24.885], [2.542, 5.238, 24.924], [8.11, 3.49, 23.116], [3.042, 8.695, 19.465], [1.394, -0.018, 24.505], [9.575, 6.965, 19.334], [10.636, 3.482, 22.928], [2.543, 8.732, 24.925], [4.238, 8.785, 21.144], [5.343, 5.244, 24.866], [0.43, -0.082, 20.823], [3.974, 8.737, 23.39], [10.828, 3.494, 20.782], [3.04, 5.174, 19.636], [7.103, -0.027, 19.28], [5.345, 1.743, 24.868], [5.82, 4.99, 16.998], [10.636, 6.984, 22.928], [5.384, 6.989, 22.908], [1.512, 1.708, 21.119], [6.778, 1.727, 21.057], [9.227, 5.24, 23.412], [3.685, 8.825, 17.5], [9.226, 1.74, 23.412], [1.394, 6.985, 24.507], [8.112, 6.992, 23.117], [6.634, -0.008, 24.5], [5.343, 8.741, 24.864], [8.222, 5.313, 19.456], [1.395, 3.484, 24.507], [2.856, -0.016, 23.107], [5.383, 3.487, 22.912], [9.53, 8.722, 21.275], [5.686, 1.864, 16.968], [4.291, 5.225, 21.258], [6.636, 3.491, 24.5], [1.77, 6.805, 18.922], [6.807, 5.287, 21.014], [7.783, 5.242, 24.929], [4.205, 1.736, 21.225], [2.858, 3.487, 23.11], [10.599, 8.74, 24.884], [4.388, 0.198, 17.103], [2.654, 6.707, 15.731], [2.545, 1.733, 24.924], [1.966, 0.057, 19.366], [6.636, 6.992, 24.497], [4.12, 8.734, 14.95], [7.155, 3.481, 19.273], [5.705, 7.015, 20.786], [8.303, 8.77, 19.553], [6.494, 7.344, 16.208], [3.975, 1.736, 23.393], [7.786, 1.743, 24.934], [8.108, -0.007, 23.118], [5.795, 3.527, 20.828], [7.783, 8.743, 24.93], [3.974, 5.239, 23.392], [5.733, -0.029, 20.797], [2.855, 6.987, 23.105], [9.226, 8.742, 23.411], [6.801, 8.746, 21.081], [4.318, 6.951, 19.267], [1.93, 3.386, 19.448], [5.382, -0.01, 22.911], [10.603, 1.734, 24.881], [10.634, -0.02, 22.925], [0.365, 6.935, 20.8], [8.263, 1.691, 19.545], [8.374, 7.274, 16.411], [10.314, 6.509, 13.269], [8.751, 0.43, 14.896], [7.517, 2.837, 15.311], [0.856, 4.393, 16.8], [1.313, 6.312, 16.917], [8.375, 8.105, 14.682], [7.769, 7.743, 11.493], [9.296, 3.605, 16.729], [10.222, 6.584, 16.005], [4.573, 6.832, 16.882], [3.195, 1.917, 17.784], [0.588, 10.106, 14.76], [8.384, 5.45, 17.372], [2.247, 9.043, 15.444], [6.219, 9.985, 16.467], [2.039, 2.618, 16.145], [4.404, 0.131, 19.215], [7.054, 7.052, 19.238], [4.758, 3.6, 17.183], [1.526, 8.609, 20.839], [2.937, 1.724, 19.75], [8.612, 8.688, 17.506], [4.45, 3.484, 19.304], [3.598, 7.717, 12.705], [6.211, 8.638, 14.443], [1.211, 8.424, 16.854], [1.824, 8.306, 13.728], [3.867, 3.465, 15.58], [9.617, 0.002, 19.389], [7.312, 0.96, 16.023], [10.146, 8.524, 13.38], [3.016, 3.07, 11.761], [2.838, 0.428, 15.81], [8.4, 1.635, 17.422], [9.66, 3.487, 19.082]]}, "notes_on_the_results": {"known_limit": "Where our DFT code holds a lanthanide's 4f shell in the core, it uses pslibrary's PAW files with an added f projector. That projector was set by agreement with VASP, so a repeat in VASP isn't wholly independent. "}, "run_times": ["melt and quench of 2 cells with the learned potential PET-MAD, 64 runs (180 atoms): 2,581 to 5,042 s each on 4 vCPUs (AMD EPYC, Intel Xeon).", "r²SCAN relaxation in our DFT code, 128 runs (180 atoms): 157 to 736 s each on 16 vCPUs (AMD EPYC, Intel Xeon).", "HSE06 single point in our DFT code, 4 runs (180 atoms): 952 to 1,019 s each on 16 vCPUs (AMD EPYC)."]}